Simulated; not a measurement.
{"formula": "Sm2NiMnO6", "space_group": "P2_1/c", "property": "orbital make-up of the electronic states", "method": {"name": "r²SCAN+U (U = 2.4 eV on Ni and 1.7 eV on Mn), with Löwdin's projections of the states", "program": "our DFT code", "known_error": "In our tests on eleven compounds of Cr to Ni, VASP's U, which acts on other orbitals than our DFT code's, gave the d states 1 to 9 points more of the valence edge, in one made the lowest empty state another band's, and moved the d states' centre up by up to 0.4 eV and the anion's p down by up to 0.6 in the five where those were compared, while another choice of orbitals often changes a share by 10 to 60% of itself."}, "notes": ["Our DFT code projects the states on free atoms' orbitals, made orthogonal by Löwdin's method, and our own script averages over energy, so counts and shares are approximate.", "A shell's centre is the mean energy of the middle 80% of its filled states, over all its element's atoms, and its marks are the means around their 10% and 90% points. Its count includes its share of the bonds, so a formally empty shell has one too.", "What a shell has below the lowest energy that is counted, as in the 2s bands of N, O and F, is left out, so its count can be short.", "Energies are from the valence-band top, and states are counted down to −12 eV. A shell may have gaps between its marks, so its centre is a mean and needn't be a level. Weight in a distant band can pull a mark far out, and the centre too.", "The U lowers the filled states of the shell that it acts on and raises the empty ones, so these figures depend on its size.", "The shares of the highest filled and the lowest empty state are means over any states that are degenerate with them. Those within 0.3 eV can differ, since a flatter band nearby can outweigh that state.", "The rest of the states lies in shells that aren't named, such as most elements' outer s, or in no orbital, as between the atoms. Most metals' empty p shells aren't projected on, so their neighbours' counts and shares take in part of that weight.", "The d shell of Sm is wide enough to take in part of the neighbours' states, so its weight in the filled states can be too high.", "The remaining notes are on the crystal's structure and ground state.", "Sm is calculated as trivalent, with its 4f electrons held in the core, so their moment and levels are left out. Its PAW file is pslibrary's, regenerated with an added f projector that was set by agreement with VASP.", "Sm's empty 4f level may really lie below the conduction band, and narrow the gap.", "In our tests on oxides, the gap in r²SCAN with a U missed measured ones by 0.5 eV on average, and was about as often too wide as too narrow.", "r²SCAN+U can choose the wrong magnetic order, or give one to a crystal that really has none."], "values": {"filled_shells": {"Sm 5d": {"electrons_per_atom": 1.2, "centre_eV": -3.19, "lower_mark_eV": -5.3, "upper_mark_eV": -1.2}, "Ni 3d": {"electrons_per_atom": 8.2, "centre_eV": -2.83, "lower_mark_eV": -5.3, "upper_mark_eV": -0.8}, "Mn 3d": {"electrons_per_atom": 4.8, "centre_eV": -4.02, "lower_mark_eV": -5.7, "upper_mark_eV": -1.2}, "O 2p": {"electrons_per_atom": 5.0, "centre_eV": -2.66, "lower_mark_eV": -5.1, "upper_mark_eV": -0.8}}, "shares_within_0.3_eV_of_the_valence_band_top_percent": {"O 2p": 73, "Ni 3d": 20, "Mn 3d": 2, "Sm 5d": 2, "the rest": 3}, "shares_within_0.3_eV_of_the_conduction_band_bottom_percent": {"Mn 3d": 49, "O 2p": 36, "Sm 5d": 3, "Ni 3d": 1, "the rest": 10}, "shares_of_the_highest_filled_state_percent": {"O 2p": 74, "Ni 3d": 22, "Sm 5d": 1, "the rest": 3}, "shares_of_the_lowest_empty_state_percent": {"Mn 3d": 50, "O 2p": 33, "Sm 5d": 3, "Ni 3d": 1, "the rest": 13}, "other_spins_edge_below_the_valence_band_top_eV": 0.45, "other_spins_edge_above_the_conduction_band_bottom_eV": 0.9, "top_and_bottom_have_opposite_spins": false}, "structure": {"cell": {"a": 5.33, "b": 5.533, "c": 9.277, "beta": 124.92}, "sites": [["Sm", "4e", 0.2351, 0.0594, 0.7494], ["Ni", "2a", 0, 0, 0], ["Mn", "2d", 0.5, 0, 0.5], ["O", "4e", 0.1666, 0.1953, 0.4547], ["O", "4e", 0.259, 0.7141, 0.4519], ["O", "4e", 0.3474, 0.0236, 0.2584]], "relaxed_in": "r²SCAN+U (U = 2.4 eV on Ni and 1.7 eV on Mn)", "starting_structure": "a calculated one from the Materials Project"}, "ground_state": {"method": "r²SCAN+U", "program": "our DFT code", "energy_above_hull_meV_per_atom": 0, "magnetic_order_without_4f_moments": "ferromagnetic"}, "run_times": {"this_property": ["Our DFT code, r²SCAN+U single point with density of states (20 atoms, 100 k-points, 880-point k-mesh for the density of states, spin-polarised): 93 s on 16 vCPUs (AMD EPYC)."]}}